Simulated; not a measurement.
{"formula": "NaErP2S6", "space_group": "P-1", "property": "effective masses", "method": {"name": "r²SCAN without spin–orbit coupling or phonons, as the bare bands' conductivity masses, averaged over each edge's carriers at 300 K", "program": "Our DFT code and BoltzTraP2 26.3.1", "known_error": "We have no test with 4f electrons in the core, and in our tests against HSE06 with spin–orbit coupling, r²SCAN's mean masses were 8% off for the electrons of 12 semiconductors and 13% off for the holes of nine, which were mostly too light."}, "notes": ["A carrier's mass is the harmonic mean over directions.", "The distance to the next band is the least at one k-point, among the states within 0.1 eV of the edge.", "Real 4f levels, which are left out, can lie within the gap, and then take the place of a band edge.", "Coordinates of k are in the reciprocal axes of the conventional cell.", "The remaining notes are on the crystal's structure and ground state.", "Er is calculated as trivalent, with its 4f electrons held in the core, so their moment and levels are left out. Its PAW file is pslibrary's, regenerated with an added f projector that was set by agreement with VASP.", "The gap in r²SCAN is usually too narrow, but the 4f levels that are left out, above all Pr's and Tb's, can really lie inside a wide gap, and make the real one narrower still."], "values": {"electron_mass_mₑ": 1.1, "electron_masses_by_direction_mₑ": {"at 7° from [01−1]": 0.63, "at 10° from [1−1−1]": 1.6, "at 23° from [111]": 1.8}, "electron_density_of_states_mass_mₑ": 1.2, "effective_density_of_conduction_states_at_300_K_per_cm3": 3.3e+19, "conduction_bottom_at": "zone-boundary point k = (0.5, 0, 0.5)", "distance_to_the_next_conduction_band_eV": 0.34, "hole_mass_mₑ": 2.1, "hole_masses_by_direction_mₑ": {"at 6° from [11−1]": 1.1, "at 15° from [111]": 2.4, "at 14° from [1−10]": 8.5}, "hole_density_of_states_mass_mₑ": 4.2, "effective_density_of_valence_states_at_300_K_per_cm3": 2.1e+20, "valence_top_at": "zone-boundary point k = (0.5, 0.5, 0)", "distance_to_the_next_valence_band_eV": 0.1}, "structure": {"cell": {"a": 6.901, "b": 7.11, "c": 9.154, "alpha": 86.94, "beta": 88.1, "gamma": 87.94}, "sites": [["Na", "2i", 0.032, 0.1039, 0.2235], ["Er", "2i", 0.4754, 0.6189, 0.2469], ["P", "2i", 0.1498, 0.5386, 0.5268], ["P", "2i", 0.4339, 0.8922, 0.9351], ["S", "2i", 0.1532, 0.5325, 0.7479], ["S", "2i", 0.1987, 0.7903, 0.4256], ["S", "2i", 0.2054, 0.7984, 0.0596], ["S", "2i", 0.3337, 0.3362, 0.4474], ["S", "2i", 0.3573, 0.3188, 0.0614], ["S", "2i", 0.3715, 0.0219, 0.7412]], "relaxed_in": "r²SCAN", "starting_structure": "a calculated one from the Materials Project"}, "ground_state": {"method": "r²SCAN", "program": "our DFT code", "energy_above_hull_meV_per_atom": 0, "magnetic_order_without_4f_moments": "none"}, "run_times": {"this_property": ["Our DFT code, r²SCAN single point with band energies, 5 runs (20 atoms, 24 k-points): from 13 s (bands at 61 k-points) to 25 s (bands at 283 k-points) on 16 vCPUs (AMD EPYC), summing to 1.7 min.", "BoltzTraP2, band interpolation and Boltzmann transport (20 atoms, 5 bands, 574 irreducible k-points): 5 s on 4 vCPUs (AMD EPYC).", "Together these used 28 vCPU-minutes."]}}